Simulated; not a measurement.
{"formula": "K2PdBr2Cl4", "space_group": "I4/mmm", "property": "electric field gradients and quadrupole couplings", "method": {"name": "r²SCAN+rVV10", "program": "dft", "known_error": "In our tests on 74 crystals, 83 quadrupole couplings of various elements lay typically 10% from the measured ones, and within 25% four times in five, though small ones can be far off."}, "notes": ["The gradients are for atoms at rest. Vzz is the tensor's principal value of largest size. A coupling is the size of eQVzz/h, for the isotope's tabulated quadrupole moment Q (Stone, IAEA, INDC(NDS)-0833, 2021)."], "caution": "The crystal's structure or ground state is in some doubt; see the notes after the results.", "structure": {"cell": {"a": 6.951, "c": 9.818}, "sites": [["K", "4d", 0, 0.5, 0.25], ["Pd", "2a", 0, 0, 0], ["Br", "4e", 0, 0, 0.2516], ["Cl", "8h", 0.2366, 0.2366, 0]], "relaxed_in": "r²SCAN+rVV10", "starting_structure": "a calculated one from the Alexandria database"}, "values": {"sites": {"K": {"Vzz_1e21_V_per_m2": 0.187, "asymmetry": 0.0, "isotope": "39K", "quadrupole_coupling_size_MHz": 0.272, "highest_NQR_line_MHz": 0.136}, "Pd": {"Vzz_1e21_V_per_m2": null}, "Br": {"Vzz_1e21_V_per_m2": 55.8, "asymmetry": 0.0, "isotope": "79Br", "quadrupole_coupling_size_MHz": 416, "highest_NQR_line_MHz": 208}, "Cl": {"Vzz_1e21_V_per_m2": 26.1, "asymmetry": 0.01, "Vzz_axis": "at right angles to c (towards a neighbouring Pd)", "isotope": "35Cl", "quadrupole_coupling_size_MHz": 51.5, "highest_NQR_line_MHz": 25.7}}}, "ground_state": {"method": "r²SCAN+rVV10", "program": "dft", "energy_above_hull_meV_per_atom": 6, "magnetic_order": "none"}, "notes_on_the_results": {"notes": ["In 10²¹ V/m², Vzz comes out as +0.24 (asymmetry 0.00) at Pd. That isn't given as a value, since it's what is left of large parts that cancel, on which our codes have disagreed.", "Among the atoms of Cl, Vzz lies along 2 different directions.", "By Löwdin's projections, Cl's p orbital along the axis of Vzz holds 1.53 electrons, and the two across it 1.96 each on average. These counts move charge from anions to cations, so they compare only between sites with like neighbours, and to about 0.03 electron. In our tests such counts followed large changes of a gradient, but not always those of about 10%.", "The remaining notes are on the crystal's structure and ground state.", "In our tests on compounds of Rh, Ir, Pd, Pt or Au with oxygen or a halogen, so narrow a gap in r²SCAN+rVV10 was typically 45 to 65% narrower than HSE06's, which may itself be too wide."]}, "run_times": {"this_property": ["r²SCAN+rVV10 single point with electric field gradients (9 atoms, 192 k-points): 7 s on 4 vCPUs (AMD EPYC).", "r²SCAN+rVV10 single point (9 atoms, 192 k-points): 11 s on 4 vCPUs (AMD EPYC).", "Together these used 72 vCPU-seconds."]}}